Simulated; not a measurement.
{"formula": "C6H4CuN5", "space_group": "P-1", "property": "Bader charges", "method": {"name": "r²SCAN+rVV10, with Bader's analysis of the density", "program": "our DFT code", "known_error": "In our tests on over 100 crystals, our DFT code's and VASP's mean charges of an element differed by 0.01 e in the median, and by about 0.3 e at most, in perchlorates, where our DFT code's match a calculation with all the electrons."}, "notes": ["Sites are numbered by element in the order of the structure's list, and are given only where an element's atoms differ by 0.05 e or more.", "A Bader charge is not an oxidation state: in a salt it's usually smaller, and in an alloy it also counts how the atoms share the space.", "Our own script averages the atoms' charges, and gives any maximum of the density on a bond between two like atoms of a non-metal or metalloid to those atoms.", "The remaining notes are on the crystal's structure and ground state.", "The gap in r²SCAN+rVV10 is typically 20 to 30% too narrow, by our tests."], "structure": {"cell": {"a": 5.751, "b": 7.613, "c": 7.973, "alpha": 69.9, "beta": 76.37, "gamma": 84.86}, "sites": [["Cu", "2i", 0.2261, 0.3663, 0.1181], ["C", "2i", 0.0476, 0.0711, 0.6925], ["C", "2i", 0.1393, 0.6389, 0.5525], ["C", "2i", 0.1613, 0.9103, 0.806], ["C", "2i", 0.1756, 0.1623, 0.515], ["C", "2i", 0.1838, 0.8676, 0.2534], ["C", "2i", 0.2767, 0.7186, 0.3782], ["N", "2i", 0.0575, 0.7464, 0.9158], ["N", "2i", 0.0844, 0.302, 0.3933], ["N", "2i", 0.2382, 0.6358, 0.9742], ["N", "2i", 0.3962, 0.9031, 0.796], ["N", "2i", 0.4408, 0.7314, 0.9016], ["H", "2i", 0.2063, 0.5242, 0.6554], ["H", "2i", 0.2895, 0.9358, 0.1178], ["H", "2i", 0.3541, 0.1151, 0.4669], ["H", "2i", 0.4556, 0.6665, 0.3396]], "relaxed_in": "r²SCAN+rVV10", "starting_structure": "a measured one from the Crystallography Open Database"}, "values": {"mean_charges_e": {"Cu": 0.79, "C": 0.35, "N": -0.65, "H": 0.08}, "charges_of_unlike_sites_e": {"C1": 0.01, "C2": 0.51, "C3": 1.02, "C4": 0.55, "C5": 0.01, "C6": 0.0, "N1": -0.76, "N2": -1.32, "N3": -0.22, "N4": -0.71, "N5": -0.23}, "mean_basin_volumes_Å3": {"Cu": 14.4, "C": 9.5, "N": 12.2, "H": 6.5}}, "ground_state": {"method": "r²SCAN+rVV10", "program": "our DFT code", "energy_above_hull_meV_per_atom": 272, "magnetic_order": "none"}, "notes_on_the_results": {"notes": ["The remaining notes are on the crystal's structure and ground state.", "Its volume ends 6% smaller than in the measured structure from which it began. The calculation leaves out thermal and zero-point expansion."]}, "run_times": {"this_property": ["Our DFT code, r²SCAN+rVV10 single point with Bader charges (32 atoms, 140 k-points): 24 s on 16 vCPUs (AMD EPYC)."]}}